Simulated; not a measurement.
{"formula": "Sr3Mn2GaO9", "space_group": "P-3m1", "property": "magnetic ordering temperature, exchange couplings and magnons", "method": {"name": "r²SCAN linear response, with a classical Monte Carlo", "program": "The DFT code and UppASD 6.0.2", "known_error": "For each of ten metals of 3d elements in our tests, it gave too high an ordering temperature, by a factor of up to two, and for SrFeO₃ by four."}, "notes": ["These values belong to the calculated collinear order, which may well not be the real one, and another order would have others.", "The spins are turned slightly, with all the electrons free to relax, and the energy is mapped on E = −Σ J e·e over pairs of unit vectors, so a positive J favours parallel spins.", "The response is on a k-mesh of 486 points, with 162 empty bands and a smearing of 0.1 eV.", "The response leaves out the U with which the crystal was relaxed.", "The model leaves out anisotropy, which can hold a collinear order against a small gain.", "The Curie–Weiss temperature is much rougher than an ordering temperature, and can have the wrong sign where couplings compete.", "A coupling's neighbours are the number of such pairs that an atom of its first site has, on average.", "An element's sites are numbered as they come in the structure.", "The remaining notes are on the crystal's structure and ground state.", "r²SCAN+U can choose the wrong magnetic order, or give one to a crystal that really has none."], "caution": "Some of these results are doubtful; see the notes after them.", "values": {"curie_temperature_K": null, "mean_field_temperature_K": null, "curie_weiss_temperature_K": -51, "model_keeps_the_order": false, "magnon_bandwidth_meV": null, "mean_spins_with_what_they_induce_μB": {"Mn": 3.46}, "chief_couplings": [{"pair": "Mn–Mn", "distance_Å": 3.86, "neighbours": 3, "J_meV": -6.17}, {"pair": "Mn–Mn", "distance_Å": 5.4, "neighbours": 3, "J_meV": -0.71}, {"pair": "Mn–Mn", "distance_Å": 5.42, "neighbours": 6, "J_meV": -0.34}, {"pair": "Mn–Mn", "distance_Å": 6.65, "neighbours": 2, "J_meV": 0.19}, {"pair": "Mn–Mn", "distance_Å": 6.65, "neighbours": 3, "J_meV": 0.13}, {"pair": "Mn–Mn", "distance_Å": 7.65, "neighbours": 3, "J_meV": 0.74}, {"pair": "Mn–Mn", "distance_Å": 8.58, "neighbours": 6, "J_meV": 0.52}, {"pair": "Mn–Mn", "distance_Å": 8.58, "neighbours": 12, "J_meV": 0.32}]}, "structure": {"cell": {"a": 5.424, "c": 6.65}, "sites": [["Sr", "1a", 0, 0, 0], ["Sr", "2d", "1/3", "2/3", 0.3326], ["Mn", "2d", "1/3", "2/3", 0.8304], ["Ga", "1b", 0, 0, 0.5], ["O", "3e", 0.5, 0, 0], ["O", "6i", 0.1698, 0.8302, 0.6715]], "relaxed_in": "r²SCAN+U (U = 1.7 eV on Mn)", "starting_structure": "a calculated one from the Alexandria database"}, "ground_state": {"method": "r²SCAN+U", "program": "dft", "energy_above_hull_meV_per_atom": 51, "magnetic_order": "ferromagnetic", "kind_of_order_is_decided_in_this_method": false}, "notes_on_the_results": {"notes": ["An oxide or a halide without a gap is often a false metal, whose couplings can be far from the real crystal's.", "In this calculation it is a metal. The moments on O1 (0.20 μB) and O2 (0.13 μB) count as induced, and not as spins.", "All of one atom's couplings add up to: Mn −13.1 meV. The model fades them out between 7 and 14 Å, and each sum is of the faded ones, though the chief couplings are given whole.", "Cooled in UppASD, the model ends in a spiral or canted state, 15 meV per spin below this order. In that state the Mn–Mn pairs at 3.86 Å that are parallel in this order have a mean cosine of −0.90, and the Mn–Mn pairs at 5.40 Å that are parallel in this order have a mean cosine of −0.90.", "In a classical Monte Carlo (UppASD) the cooled state orders at 28 K, against 66 K in mean field. Since that state isn't the collinear order that was calculated, neither of its temperatures is given as a value. Couplings from small turns may not hold so far from the calculated order, so they suggest only that turning some spins would lower it. In one direction the order has next to no stiffness, so the Monte Carlo's figure depends much on the shape of the sample that was simulated, and isn't given as a value.", "The remaining notes are on the crystal's structure and ground state.", "The magnetic order is undecided, since the lowest states are too close to rank with confidence.", "The ground state's Fermi level lies about 0.4 eV below a gap of about 0.4 eV, with 1 hole between them for every 15 atoms.", "The crystal comes out as a metal with its U, which suits insulators: a U favours moments, and an order of charges or orbitals that would open a gap can be missed."]}, "run_times": {"this_property": ["r²SCAN single point (15 atoms, 100 k-points, spin-polarised, light settings): 17 s on 4 vCPUs (Intel Xeon).", "r²SCAN single point with exchange couplings (15 atoms, 486 k-points, spin-polarised): 12 min on 16 vCPUs (Intel Xeon).", "UppASD, classical Heisenberg Monte Carlo temperature scan with the model's ground state (2 spins and 130 couplings per cell, supercells of some thousands of spins): 39 s on 16 vCPUs (Intel Xeon).", "Together these used 3.4 vCPU-hours."]}}